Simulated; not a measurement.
{"step": "WF6* + AlH2* → WF5* + AlH2F*", "face": "W(110)", "about": "Part of a network of reactions for the thermal atomic layer deposition of W on itself. The slab was cut from the crystal at rev-vdW-DF2's lattice (a = 3.172 Å), and is 6.7 Å thick, with its lowest 50% of atoms held. In rev-vdW-DF2's tests of this slab with Cl, CO and an adatom, a finer k-mesh than the energies' moved an energy of adsorption by up to 0.04 eV (2.1%), a wider cell (where the site was the same) by 0.010 eV (0.5%), and more held layers by 0.02 eV (0.8%), where the percentages are of those energies' mean size.", "method": "Plane-wave PAW DFT in our DFT code. rev-vdW-DF2 made the structures and vibrations, from starts that learned potentials proposed, and r²SCAN+rVV10, optB88-vdW and RPBE are single points on those structures. optB88-vdW is close kin to rev-vdW-DF2, so their agreement shows little, and RPBE has no dispersion, so it binds large fragments too weakly. A star marks what is adsorbed. Each fragment is alone in its cell on a clean face, where a film that grows is crowded and rough. Energies are electronic, with no zero-point energy unless they say so. The slab is W64, with its lowest 32 atoms held, in a cell of 1.14 nm² by 27.5 Å, with a dipole correction. Its k-mesh is 3×3 for structures and 3×3 for energies, which are extrapolated from a Gaussian smearing of 0.2 eV. Each energy had a search for lower electronic states. rev-vdW-DF2's also tested for a magnet, and the other methods have spin only where it found one. Wavenumbers are with the slab held still, so by the reduced mass the stretch of a bond to one of its atoms is too low, by up to about half where that atom is much the lighter. Reactants and products are each at their lowest found, and apart, from runs that aren't among those timed here. For a metal complex that any cycle doses, a whole silane, H2, O2, O3 and N2O, that is only among the forms in which it lands from the gas. Atoms count as bonded within 1.22 times the sum of their covalent radii plus 0.1 Å, and hollows of different stacking aren't told apart.", "search": "The learned potential PET-MAD began 36 scans and 80 guesses with the bonds half made, and refined the lowest. Another learned potential climbed from 32 copies of the lowest tops. DFT tried 1 of the lowest paths, and a lower one may exist. Moves between sites and conformers are taken to be faster than the step. One calculator jumped between all these structures, which is the likely cause of any warning on its trajectory's energy.", "known_errors": ["Against 15 barriers of small molecules on Ru, Rh, Ir and NiAl, derived from measurements (three are those of functionals that match molecular beams, one of them RPBE), the mean absolute error was 0.41 eV (46% of the mean size) in rev-vdW-DF2, 0.50 (55%) in r²SCAN+rVV10, 0.35 (39%) in optB88-vdW and 0.16 (18%) in RPBE. On average rev-vdW-DF2 put the 7 from the gas 0.56 eV (77%) too low, the 5 splittings on the surface 0.29 eV (31%) too low and the 3 recombinations 0.28 eV (22%) too high. In rev-vdW-DF2, 29 differences between them of over 0.2 eV (0.87 on average) were 58% off, and 86% had the right sign. So rev-vdW-DF2 missed our pass mark (0.2 eV and 25%, with differences under 50% off and 85% right in sign). RPBE met it. Trends between faces are barely tested. No measured case had a halogen, a precursor or a large ligand, or was on Mo or a silicide.", "In all 26 whole reactions that were checked against tabulated enthalpies (of metal halides, carbonyls and RuO₄), all four methods put the way from the gaseous precursor to the film too far uphill, by a mean 1.6 to 1.9 eV a molecule (47% to 57% of the mean size). Their spread doesn't show this error, and how it's shared among the steps is unknown.", "A random 162 steps were searched again on PET-MAD alone, about three times as hard and from another seed. In rev-vdW-DF2 its top was over 0.1 eV lower (about 14% of a typical barrier) in 24, and that much higher in 11. Only 10 of the lower ones were converged saddles that lead to the products, and those were at most 0.5 eV lower.", "As a test of the program alone, VASP made r²SCAN+rVV10 single points on the same structures for 1099 steps of smaller fragments without spin. Its barriers differed from our DFT code's by a mean 0.004 eV (0.6% of their mean size), and by at most 0.03."], "outcome": "On the lowest proposed path DFT couldn't converge this step's saddle, so the barrier is only an estimate, which may be too high or too low. The top is no stationary point: DFT relaxed it with its reacting coordinates held where PET-MAD's path was highest, and with springs on any other bond within the adsorbate that was about to part. Its distances from the slab were held too, as a first relaxation slid away from that point or was otherwise unsound. ", "reaction_energy_eV": {"rev-vdW-DF2": -2.98, "r²SCAN+rVV10": -3.18, "optB88-vdW": -2.83, "RPBE": -2.64, "range": "0.54 eV, 19% of their mean size (0.35 eV without RPBE)", "signs": "agree"}, "in_rev-vdW-DF2": {"apart": {"WF6*": "F to 1 W (×3)", "AlH2*": "Al to 4 W; H to 1 W", "AlH2F*": "Al to 3 W; H to 1 W (×2)", "WF5*": "W to 4 W; F to 1 W (×4)"}, "at_the_top": {"bonds_to_the_slab_Å": {"Al8–W(s)": [2.62, 2.74, 2.76], "H9–W(s)": [1.89, 2.11]}, "own_bonds_Å": {"W1–F2": 1.86, "W1–F3": 1.85, "W1–F4": 1.85, "W1–F5": 1.86, "W1–F6": 1.86, "W1–F7": 1.91, "Al8–H9": 1.9, "Al8–H10": 1.58}, "bader_charge_e": -0.07, "bader_charges_e": {"W1": 3.25, "F2": -0.58, "F3": -0.58, "F4": -0.56, "F5": -0.59, "F6": -0.58, "F7": -0.68, "Al8": 1.5}, "work_function_eV": {"clean": 5.02, "with_it": 5.51}, "d_band_centre_of_the_bonded_atoms_when_clean_eV": 0.0, "largest_move_of_a_slab_atom_Å": 0.09, "wavenumbers_cm-1": "35i 21i 18i 15 26 32 100 129 137 141 147 231 234 235 269 273 279 303 344 435 525 529 609 655 666 681 703 889 1330 1894", "structure_Å": "W1 0.00 0.00 4.56; F2 -1.37 1.26 4.56; F3 1.27 1.31 4.84; F4 -0.18 -0.26 6.38; F5 -1.24 -1.35 4.23; F6 1.38 -1.25 4.46; F7 0.18 0.26 2.68; Al8 3.35 1.73 2.12; H9 5.15 1.63 1.50; H10 3.59 1.52 3.67; W(s) 4.84 2.78 0.04; W(s) 2.96 0.10 -0.04; W(s) 2.11 2.75 0.04; W(s) 5.74 0.19 0.07"}}, "notes": ["WF6* is taken as it lands from the gas, with no full bond from its W to the slab. A form with one may be much lower, and may be the one in which it lands on another face."], "run_times": ["a search for a fragment's poses with the learned potential PET-MAD (71 atoms): 492 s on 16 vCPUs (AMD EPYC).", "a search for a step's saddles with the learned potential PET-MAD (74 atoms): 3,902 s on 16 vCPUs (Intel Xeon).", "rev-vdW-DF2 search for a saddle and its ends in our DFT code, with the learned potential PET-MAD choosing the steps (74 atoms): 3,492 s on 16 vCPUs (Intel Xeon).", "rev-vdW-DF2 relaxation of a slab in our DFT code (64 atoms): 78 s on 16 vCPUs (Intel Xeon).", "rev-vdW-DF2 single point on a slab in our DFT code, with a search for lower electronic states, 3 runs (64 to 74 atoms): 57 to 1,232 s each on 16 vCPUs (AMD EPYC, Intel Xeon).", "r²SCAN+rVV10 single point on a slab in our DFT code, with a search for lower electronic states, 2 runs (64 to 74 atoms): 232 to 299 s each on 16 vCPUs (Intel Xeon).", "optB88-vdW single point on a slab in our DFT code, with a search for lower electronic states, 2 runs (64 to 74 atoms): 48 to 130 s each on 16 vCPUs (AMD EPYC, Intel Xeon).", "RPBE single point on a slab in our DFT code, with a search for lower electronic states, 2 runs (64 to 74 atoms): 58 to 77 s each on 16 vCPUs (AMD EPYC, Intel Xeon).", "searches for saddles and their ends with a learned potential, and not DFT (74 atoms): 26 s on one shared H100.", "rev-vdW-DF2 relaxation of a held top in our DFT code, with the learned potential PET-MAD choosing the steps (74 atoms): 802 s on 16 vCPUs (Intel Xeon).", "rev-vdW-DF2 force constants of an adsorbate by finite differences in our DFT code, 2 runs (74 atoms): 902 to 1,222 s each on 16 vCPUs (AMD EPYC)."]}